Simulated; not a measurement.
{"formula": "RbBiCl4", "space_group": "C2/c", "property": "Bader charges", "method": {"name": "r²SCAN+rVV10, with Bader's analysis of the density", "program": "our DFT code", "known_error": "In our tests on over 100 crystals, our DFT code's and VASP's mean charges of an element differed by 0.01 e in the median, and by about 0.3 e at most, in perchlorates, where our DFT code's match a calculation with all the electrons."}, "notes": ["A Bader charge is not an oxidation state: in a salt it's usually smaller, and in an alloy it also counts how the atoms share the space.", "Our own script averages the atoms' charges, and gives any maximum of the density on a bond between two like atoms of a non-metal or metalloid to those atoms.", "The values leave out spin–orbit coupling.", "The remaining notes are on the crystal's structure and ground state.", "Without spin–orbit coupling, the gap in r²SCAN+rVV10 of a compound of Pb, Bi or Po can be far wider than the real one, as it is in PbTe and Bi₂Te₃.", "With spin–orbit coupling a gap in r²SCAN+rVV10 is usually too narrow, so it needn't be nearer the real one than the gap without."], "caution": "The crystal's structure or ground state is in some doubt; see the notes after the results.", "values": {"mean_charges_e": {"Rb": 0.89, "Bi": 1.75, "Cl": -0.66}, "mean_basin_volumes_Å3": {"Rb": 29.1, "Bi": 20.7, "Cl": 34.5}}, "structure": {"cell": {"a": 7.214, "b": 18.798, "c": 6.163, "beta": 101.88}, "sites": [["Rb", "4e", 0, 0.1829, 0.25], ["Bi", "4e", 0, 0.4278, 0.25], ["Cl", "8f", 0.2185, 0.4525, 0.6582], ["Cl", "8f", 0.2389, 0.3294, 0.1853]], "relaxed_in": "r²SCAN+rVV10", "starting_structure": "a calculated one from the Open Quantum Materials Database"}, "ground_state": {"method": "r²SCAN+rVV10", "program": "our DFT code", "energy_above_hull_meV_per_atom": 51, "magnetic_order": "none"}, "notes_on_the_results": {"notes": ["The basins leave out 8% of the cell, where the density is under 0.001 electrons per bohr³.", "The remaining notes are on the crystal's structure and ground state.", "The crystal's relaxation moved far from the starting structure."]}, "run_times": {"this_property": ["Our DFT code, r²SCAN+rVV10 single point with Bader charges (12 atoms, 90 k-points): 9 s on 16 vCPUs (Intel Xeon)."]}}